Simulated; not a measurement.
{"formula": "BaAm2Si2S8", "space_group": "Cc", "property": "electric field gradients and quadrupole couplings", "method": {"name": "r²SCAN", "program": "dft", "known_error": "In our tests on 74 crystals, none a known magnet or with a U, 83 quadrupole couplings lay typically 10% from the measured ones, but small ones can be far off, and in four salts with nearly degenerate d orbitals Fe's Mössbauer splittings were mostly 1.6 to 3 times too large."}, "notes": ["The gradients are for atoms at rest. Vzz is the tensor's principal value of largest size. A coupling is the size of eQVzz/h, for the isotope's tabulated quadrupole moment Q (Stone, IAEA, INDC(NDS)-0833, 2021). A site's number counts its element's sites in the structure's order.", "Spin–orbit coupling is left out, which can move the gradients at and beside Am. In our tests it moved some heavy elements' by next to nothing, and Bi's in Bi₂Se₃ by over half.", "The gradients are those of the magnetic state, whose order, uneven filling of the orbitals or slight distortion can give a site a gradient or an asymmetry that the structure's symmetry forbids. Where it makes a site's atoms differ, the largest is given. An NQR line leaves out the hyperfine field of that order, which would split it.", "The remaining notes are on the crystal's structure and ground state.", "Nearly all the compounds of Am from which the hull is built are copies of like elements' compounds, so a missing competing phase is likelier than usual.", "A partly filled 5f shell has several states in r²SCAN, and a calculation can end in one that is up to 0.1 eV per atom above the lowest, with another gap and another ranking of the magnetic orders. In our tests against measurement, r²SCAN bound trivalent americium too weakly, by about 0.8 eV for each Am atom, and tetravalent by 0.4. So it can make americium divalent where it really isn't.", "The ground state's moments on americium are the spins alone, without the orbital moments that spin–orbit coupling brings. In trivalent americium, the usual kind, the orbital moment cancels the spin, so americium may really have no moment.", "r²SCAN puts the filled 5f levels of americium too high and the empty ones too low, so the real gap may be much wider than r²SCAN's.", "r²SCAN can choose the wrong magnetic order, or give one to a crystal that really has none."], "caution": "Some of these results are doubtful; see the notes after them.", "structure": {"cell": {"a": 15.538, "b": 9.305, "c": 10.174, "beta": 118.55}, "sites": [["Ba", "4a", 0, 0.0753, 0], ["Am", "4a", 0.1714, 0.449, 0.4805], ["Am", "4a", 0.3257, 0.1011, 0.9847], ["Si", "4a", 0.0867, 0.2701, 0.7171], ["Si", "4a", 0.2605, 0.2388, 0.2615], ["S", "4a", 0.0049, 0.4004, 0.7872], ["S", "4a", 0.0087, 0.2735, 0.4789], ["S", "4a", 0.1097, 0.0662, 0.8185], ["S", "4a", 0.1219, 0.3361, 0.182], ["S", "4a", 0.2328, 0.3486, 0.7939], ["S", "4a", 0.2617, 0.025, 0.1915], ["S", "4a", 0.326, 0.2381, 0.4988], ["S", "4a", 0.3313, 0.3624, 0.1621]], "relaxed_in": "r²SCAN", "starting_structure": "a guess, made by putting other elements into another crystal's structure, with its cell estimated from like compounds, by learned potentials and a fit to DFT's volumes"}, "values": {"sites": {"Ba": {"Vzz_1e21_V_per_m2": 5.91, "asymmetry": 0.22, "isotope": "137Ba", "quadrupole_coupling_size_MHz": 33.8, "highest_NQR_line_MHz": 17.0}, "Am1": {"Vzz_1e21_V_per_m2": null}, "Am2": {"Vzz_1e21_V_per_m2": null}, "Si1": {"Vzz_1e21_V_per_m2": 1.11, "asymmetry": 0.64}, "Si2": {"Vzz_1e21_V_per_m2": 1.26, "asymmetry": 0.71}, "S1": {"Vzz_1e21_V_per_m2": 9.04, "asymmetry": 0.6, "Vzz_axis": "towards a neighbouring Si", "isotope": "33S", "quadrupole_coupling_size_MHz": 15.2, "highest_NQR_line_MHz": 8.03}, "S2": {"Vzz_1e21_V_per_m2": 8.74, "asymmetry": 0.36, "Vzz_axis": "towards a neighbouring Si", "isotope": "33S", "quadrupole_coupling_size_MHz": 14.7, "highest_NQR_line_MHz": 7.5}, "S3": {"Vzz_1e21_V_per_m2": 9.71, "asymmetry": 0.58, "Vzz_axis": "towards a neighbouring Si", "isotope": "33S", "quadrupole_coupling_size_MHz": 16.3, "highest_NQR_line_MHz": 8.6}, "S4": {"Vzz_1e21_V_per_m2": 8.45, "asymmetry": 0.34, "Vzz_axis": "towards a neighbouring Si", "isotope": "33S", "quadrupole_coupling_size_MHz": 14.2, "highest_NQR_line_MHz": 7.22}, "S5": {"Vzz_1e21_V_per_m2": 8.14, "asymmetry": 0.36, "Vzz_axis": "towards a neighbouring Si", "isotope": "33S", "quadrupole_coupling_size_MHz": 13.7, "highest_NQR_line_MHz": 6.98}, "S6": {"Vzz_1e21_V_per_m2": 9.21, "asymmetry": 0.61, "Vzz_axis": "towards a neighbouring Si", "isotope": "33S", "quadrupole_coupling_size_MHz": 15.5, "highest_NQR_line_MHz": 8.2}, "S7": {"Vzz_1e21_V_per_m2": 8.44, "asymmetry": 0.37, "Vzz_axis": "towards a neighbouring Si", "isotope": "33S", "quadrupole_coupling_size_MHz": 14.2, "highest_NQR_line_MHz": 7.24}, "S8": {"Vzz_1e21_V_per_m2": 8.6, "asymmetry": 0.2, "Vzz_axis": "towards a neighbouring Si", "isotope": "33S", "quadrupole_coupling_size_MHz": 14.4, "highest_NQR_line_MHz": 7.27}}}, "ground_state": {"method": "r²SCAN", "program": "dft", "energy_above_hull_meV_per_atom": 16, "magnetic_order": "ferromagnetic"}, "notes_on_the_results": {"notes": ["In 10²¹ V/m², Vzz comes out as −22.5 (asymmetry 0.45) at Am1 and −20.8 (asymmetry 0.82) at Am2. That isn't given as a value, since the f shell may be partly filled, and this calculation can't be relied on for which of its orbitals are filled.", "By Löwdin's projections, S1's p orbital along the axis of Vzz holds 1.36 electrons, and the two across it 1.63 each on average; S3's p orbital along the axis of Vzz holds 1.37 electrons, and the two across it 1.65 each on average; S6's p orbital along the axis of Vzz holds 1.36 electrons, and the two across it 1.63 each on average. These counts move charge from anions to cations, so they compare only between sites with like neighbours, and to about 0.03 electron. In our tests such counts followed large changes of a gradient, but not always those of about 10%.", "Where the asymmetry is near 1, Vzz's sign and axis say little."]}, "run_times": {"this_property": ["r²SCAN single point with electric field gradients (26 atoms, 4×4×4 k-mesh, spin-polarised): 4.7 min on 16 vCPUs (Intel Xeon).", "r²SCAN single point (26 atoms, 4×4×4 k-mesh, spin-polarised): 5.9 min on 16 vCPUs (Intel Xeon).", "Together these used 2.8 vCPU-hours."]}}